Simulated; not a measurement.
{"formula": "Al0.75Sc0.25N", "space_group": "P6_3mc", "property": "random alloy", "of": {"alloy": "Al1-xScxN", "x": 0.25}, "method": {"name": "r²SCAN on a special quasirandom cell of 120 atoms, at 0 K and without the entropy of mixing; the gap is HSE06's without spin–orbit coupling, self-consistent on one k-point, plus what a dense mesh adds in the end members, and with degenerate band edges averaged", "program": "The DFT code, and icet 4.0 for the arrangement", "known_error": "In our tests on 14 alloys of tetrahedral semiconductors, the gap (with spin–orbit coupling, where that was calculated) was on average 0.2 eV narrower than the measured one (mostly at low temperature)."}, "notes": ["The distances are means over each shared site's 4 nearest atoms.", "The formation energy is relative to hcp Sc (ferromagnetic in r²SCAN, unlike the real metal; the moments lower it by about 40 meV per atom), fcc Al and N₂ molecules.", "Our list of phases has no other structure of this formula, so none was compared."], "structure": {"cell": {"a": 3.223, "c": 5.009}, "sites": [[{"Al": 0.75, "Sc": 0.25}, "2b", "1/3", "2/3", 0], ["N", "2b", "1/3", "2/3", 0.3902]], "relaxed_in": "r²SCAN", "starting_structure": "one between the relaxed AlN and ScN, both begun in the structure of AlN, which is a measured one from the Crystallography Open Database"}, "values": {"band_gap_eV": 4.92, "band_gap_with_spin_orbit_eV": 4.92, "gap_type": null, "bowing_at_this_x_eV": null, "end_members_gaps_in_this_structure_eV": {"AlN": 5.6}, "mixing_energy_meV_per_atom": 96.3, "interaction_parameter_eV_per_shared_site": 1.027, "formation_energy_eV_per_atom": -1.642, "density_g_per_cm3": 3.35, "volume_Å3_per_atom": 11.27, "volume_above_vegards_law_percent": 0.9, "mean_nearest_neighbour_distances_Å": {"Al–N": 1.91, "Sc–N": 2.07}}, "ground_state": {"method": "r²SCAN", "program": "dft", "energy_above_hull_meV_per_atom": 126}, "notes_on_the_results": {"notes": ["The conduction bottom has only 18% of its weight at K, unlike an end member's, so the gap counts as neither direct nor indirect. It may be narrower in a larger cell.", "The bowing has no value, since the end members' structures differ too much. Taken as they stand, the gaps would give 1.09 eV.", "That figure is of the gap from Γ to K, which is 6.34 eV in AlN and 1.48 in ScN.", "In the form that it relaxes to, ScN has a gap of 1.48 eV.", "ScN relaxes far from this structure, into space group P6_3/mmc, and the mixing energy and Vegard's law are taken from that form.", "Among measured and predicted phases the hull is of AlN (P6_3mc) and ScN (Fm-3m), and lies 30 meV per atom below those end members.", "The structure is the supercell's average, in AlN's symmetry, and the atoms lie up to 0.31 Å from its sites. A learned potential took the relaxation's first steps, and DFT finished it."]}, "run_times": {"this_property": ["r²SCAN single point, 9 runs (4 atoms): from 4 s (320 k-points, spin-polarised) to 11 s (144 k-points, spin-polarised) on 4 vCPUs (Intel Xeon), summing to 63 s.", "r²SCAN relaxation, 6 runs (4 atoms): from 5 s (320 k-points, 5 steps) to 11 s (448 k-points, 4 steps) on 4 vCPUs (Intel Xeon), summing to 49 s.", "r²SCAN relaxation (120 atoms, 2×2×2 k-mesh, 4 steps): 45 s on 16 vCPUs (Intel Xeon).", "r²SCAN single point with band energies, 6 runs (4 atoms): from 3 s (30 k-points, bands at 2 k-points) to 10 s (567 k-points, bands at 202 k-points) on 4 vCPUs (Intel Xeon), summing to 37 s.", "r²SCAN single point with band energies (120 atoms, 1 k-point, bands at 2 k-points): 45 s on 16 vCPUs (Intel Xeon).", "The learned potential PET-MAD, first guess at the structure, which DFT may not use (4 atoms): 15 s on 4 vCPUs (AMD EPYC).", "The learned potential PET-MAD, relaxations of the shaken end members, with the choice of their supercell (120 atoms): 85 s on 4 vCPUs (AMD EPYC).", "HSE06 single point with band energies, 4 runs (4 atoms, bands at 2 k-points): from 4 s (144 k-points) to 8 s (384 k-points) on 16 vCPUs (Intel Xeon), summing to 24 s.", "icet and the learned potential PET-MAD, search for a special quasirandom structure, and its relaxation to start DFT from (120 atoms): 72 s on 4 vCPUs (AMD EPYC).", "r²SCAN+SOC single point with band energies, 2 runs (4 atoms, 30 k-points, bands at 2 k-points): 4 to 6 s each on 4 vCPUs (Intel Xeon).", "HSE06 single point with unfolded bands (120 atoms, 1 k-point, bands at 2 k-points): 13 min on 16 vCPUs (Intel Xeon).", "Together these used 4.4 vCPU-hours.", "Its runs, timed or not, include those on its pure end members."]}}